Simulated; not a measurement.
{"formula": "Zr6RhAl2", "space_group": "P-62m", "property": "electric field gradients and quadrupole couplings", "method": {"name": "r²SCAN", "program": "dft", "known_error": "In our tests on 74 crystals, 83 quadrupole couplings of various elements lay typically 10% from the measured ones, and within 25% four times in five, though small ones can be far off."}, "notes": ["The gradients are for atoms at rest. Vzz is the tensor's principal value of largest size. A coupling is the size of eQVzz/h, for the isotope's tabulated quadrupole moment Q (Stone, IAEA, INDC(NDS)-0833, 2021). A site's number counts its element's sites in the structure's order."], "caution": "Some of these results are doubtful; see the notes after them.", "values": {"sites": {"Zr1": {"Vzz_1e21_V_per_m2": -9.28, "asymmetry": 0.04, "isotope": "91Zr", "quadrupole_coupling_size_MHz": 39.5, "highest_NQR_line_MHz": 11.8}, "Zr2": {"Vzz_1e21_V_per_m2": 2.29, "asymmetry": 0.79, "isotope": "91Zr", "quadrupole_coupling_size_MHz": 9.74, "highest_NQR_line_MHz": 2.67}, "Rh": {"Vzz_1e21_V_per_m2": 18.0, "asymmetry": 0.0}, "Al": {"Vzz_1e21_V_per_m2": 3.23, "asymmetry": 0.0, "Vzz_axis": "along c", "isotope": "27Al", "quadrupole_coupling_size_MHz": 11.5, "highest_NQR_line_MHz": 3.44}}}, "structure": {"cell": {"a": 8.009, "c": 3.355}, "sites": [["Zr", "3f", 0.4026, 0, 0], ["Zr", "3g", 0.7401, 0, 0.5], ["Rh", "1a", 0, 0, 0], ["Al", "2d", "1/3", "2/3", 0.5]], "relaxed_in": "r²SCAN", "starting_structure": "a calculated one from the Alexandria database"}, "ground_state": {"method": "r²SCAN", "program": "dft", "energy_above_hull_meV_per_atom": 1, "magnetic_order": "none"}, "notes_on_the_results": {"notes": ["By Löwdin's projections, Al's p orbital along the axis of Vzz holds 0.72 electrons, and the two across it 0.92 each on average. These counts move charge from anions to cations, so they compare only between sites with like neighbours, and to about 0.03 electron. In our tests such counts followed large changes of a gradient, but not always those of about 10%.", "At Zr1, Zr2 and Rh, a coarser mesh of k-points may change the gradient by up to a quarter, or by 0.04 × 10²¹ V/m² where it is small."]}, "run_times": {"this_property": ["r²SCAN single point with electric field gradients (9 atoms, 2,400 k-points): 17 s on 16 vCPUs (AMD EPYC).", "r²SCAN single point with electric field gradients (9 atoms, 1,216 k-points): 31 s on 4 vCPUs (AMD EPYC).", "r²SCAN single point (9 atoms, 540 k-points): 23 s on 4 vCPUs (AMD EPYC).", "Together these used 8.1 vCPU-minutes."]}}